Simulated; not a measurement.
{"material": "amorphous Hf₂La₂O₇ on Si₃Ge", "family": "amorphous insulators on silicon, germanium and other cubic channels", "design": {"channel": "Si3Ge", "host": "Hf", "guest": "La", "share": 0.5, "nitrogen": 0}, "what": "one cell of amorphous Hf₂La₂O₇", "formula": "Hf18La18O63", "method": "Quenched from the melt with the learned potential PET-MAD, which also gave the vibrations, and relaxed with its cell in r²SCAN (our DFT code). The gap with vibrations is from one snapshot, so its difference from the gap at rest is noisy. A gap is at Γ. It passes over one filled level for every 20 anions, and up to as many empty ones that are spread over fewer than ten atoms. The optical permittivity is from r²SCAN in VASP.", "check_against_measurements": {"summary": "This method failed its check, against internal photoemission from one group on 12 channels and photoemission from seven groups on silicon. Between channels, a change in the insulator's conduction edge over the channel's valence edge was 0.68 eV off (root mean square), where 0.5 was allowed and predicting no change gives 0.70. A change of insulator was 0.69 eV off for electrons, against 0.64, and 0.87 for holes, against 0.92. Without silica, both were about twice as far off as predicting no change. Against internal photoemission, the conduction edges of insulators other than silica lay 0.5 eV too low on silicon, on average, and 0.5 eV too high on germanium. Barriers for holes were 0.7 eV too high on average, and Al₂O₃'s and HfO₂'s on silicon 0.9 to 2.3 eV too high. Nine of the alloy channels weren't compared, SiGe among them. The channel's gap, which the barrier for electrons subtracts, is unchecked, as are the density, the permittivity and the bonds.", "properties": {}}, "caveats": ["By our own rule, a cell is partly crystallised if its cations' strongest Bragg peak is over half a perfect crystal's. Glassy ones have 0.15 to 0.4 of it, and some lie between.", "The hybrid's gaps of these glasses can miss those of real films by about 2 eV either way. Silica's is 9.9 eV against a measured 8.9 (Afanas'ev and Stesmans, 2000)."], "quench_ps": 14.1, "partly_crystallised": false, "density_g_cm3": 7.307, "optical_permittivity_zz": 3.975, "gap_ev": {"r2scan": 4.189, "hse06": 5.258, "dielectric_dependent_pbe0": 6.018, "dielectric_dependent_pbe0_with_vibrations": 5.548}, "cations": {"Hf": {"anions_around": 5.889, "median_bond_angstrom": 2.082}, "La": {"anions_around": 7.222, "median_bond_angstrom": 2.51}}, "largest_force_left_ev_angstrom": 0.033, "structure_from_learned_potential": {"lattice_angstrom": [[11.493, 0.0, 0.0], [0.0, 11.493, 0.0], [0.0, 0.0, 11.493]], "sites_fractional": [["O", 0.358, 0.4041, 0.807], ["La", 0.4788, 0.6499, 0.1024], ["O", 0.9543, 0.388, 0.5464], ["O", 0.0285, 0.5537, 0.1198], ["La", 0.1732, 0.5021, 0.5703], ["La", 0.354, 0.2335, 0.4909], ["O", 0.562, 0.8207, 0.058], ["La", 0.747, 0.2219, 0.4088], ["O", 0.1137, 0.0644, 0.1671], ["O", 0.4599, 0.6419, 0.4915], ["Hf", 0.6083, 0.2997, 0.6717], ["O", 0.796, 0.6432, 0.7054], ["O", 0.6438, 0.0149, 0.9596], ["O", 0.7537, 0.4149, 0.6768], ["O", 0.1269, 0.3787, 0.3723], ["Hf", 0.9085, 0.688, 0.0795], ["Hf", 0.6444, 0.8388, 0.9011], ["Hf", 0.331, 0.7638, 0.4843], ["O", 0.2926, 0.0557, 0.6681], ["Hf", 0.5059, 0.2037, 0.2396], ["O", 0.796, 0.7906, 0.9777], ["O", 0.5825, 0.9254, 0.5412], ["La", 0.2302, 0.9855, 0.2974], ["Hf", 0.9944, 0.1748, 0.1569], ["O", 0.9022, 0.5988, 0.4044], ["O", 0.1594, 0.1059, 0.4626], ["O", 0.5773, 0.3553, 0.511], ["O", 0.7608, 0.4127, 0.3468], ["O", 0.8606, 0.0917, 0.0889], ["La", 0.7238, 0.2068, 0.0011], ["La", 0.7981, 0.9659, 0.5662], ["O", 0.8767, 0.3145, 0.8916], ["Hf", 0.9757, 0.423, 0.9914], ["O", 0.4433, 0.8902, 0.855], ["O", 0.681, 0.2438, 0.2123], ["O", 0.8357, 0.3746, 0.1045], ["O", 0.6344, 0.8139, 0.2963], ["O", 0.9806, 0.8838, 0.6233], ["O", 0.2464, 0.6202, 0.7421], ["La", 0.9519, 0.4498, 0.2804], ["La", 0.9735, 0.7381, 0.7765], ["Hf", 0.5617, 0.9567, 0.3717], ["Hf", 0.1936, 0.7463, 0.1182], ["O", 0.5868, 0.4673, 0.0355], ["O", 0.11, 0.4311, 0.8696], ["O", 0.339, 0.4392, 0.0309], ["La", 0.6129, 0.7274, 0.6213], ["O", 0.0726, 0.316, 0.0952], ["Hf", 0.5253, 0.495, 0.4191], ["La", 0.2299, 0.2216, 0.78], ["O", 0.0536, 0.7578, 0.0063], ["O", 0.2986, 0.8793, 0.1105], ["O", 0.9504, 0.2314, 0.3142], ["O", 0.004, 0.6198, 0.6167], ["O", 0.9138, 0.1485, 0.5271], ["O", 0.3916, 0.8051, 0.6454], ["O", 0.3562, 0.4324, 0.4389], ["La", 0.712, 0.5231, 0.8611], ["Hf", 0.6795, 0.4333, 0.1911], ["O", 0.1678, 0.8635, 0.7679], ["O", 0.6881, 0.8905, 0.7387], ["O", 0.709, 0.1645, 0.6569], ["Hf", 0.2578, 0.517, 0.8873], ["O", 0.5864, 0.6805, 0.8379], ["O", 0.1246, 0.8092, 0.2617], ["O", 0.2008, 0.6529, 0.4513], ["O", 0.1905, 0.8793, 0.4977], ["Hf", 0.1359, 0.9834, 0.6331], ["La", 0.4349, 0.0068, 0.0248], ["O", 0.7343, 0.02, 0.364], ["O", 0.6843, 0.5825, 0.4904], ["O", 0.1784, 0.2992, 0.5954], ["O", 0.5063, 0.3848, 0.2658], ["O", 0.372, 0.179, 0.9056], ["La", 0.4913, 0.0145, 0.6972], ["O", 0.2981, 0.6231, 0.1918], ["Hf", 0.3113, 0.7793, 0.7997], ["O", 0.5323, 0.0273, 0.2051], ["La", 0.0196, 0.7661, 0.4352], ["O", 0.5935, 0.5823, 0.2753], ["O", 0.333, 0.2107, 0.2744], ["O", 0.3033, 0.6804, 0.9551], ["O", 0.7885, 0.5839, 0.1771], ["O", 0.8949, 0.5743, 0.9314], ["La", 0.9054, 0.2542, 0.7047], ["Hf", 0.0544, 0.242, 0.4653], ["La", 0.2761, 0.4186, 0.2384], ["Hf", 0.8463, 0.5375, 0.569], ["O", 0.8669, 0.7835, 0.2277], ["Hf", 0.7441, 0.6818, 0.3346], ["O", 0.6025, 0.3299, 0.8479], ["O", 0.3984, 0.8793, 0.3744], ["O", 0.5274, 0.1372, 0.4072], ["O", 0.0615, 0.1152, 0.7271], ["O", 0.5145, 0.2175, 0.0636], ["Hf", 0.4538, 0.3324, 0.9474], ["O", 0.4566, 0.2164, 0.6683], ["La", 0.7403, 0.9329, 0.1569], ["O", 0.7952, 0.7876, 0.4774]]}, "structure_after_r2scan": {"lattice_angstrom": [[11.375, -0.157, 0.056], [-0.157, 11.506, 0.061], [0.056, 0.061, 11.672]], "sites_fractional": [["O", 0.3642, 0.4062, 0.8108], ["La", 0.4792, 0.6433, 0.097], ["O", 0.9587, 0.3886, 0.5541], ["O", 0.0315, 0.5584, 0.1151], ["La", 0.1737, 0.5016, 0.5703], ["La", 0.3596, 0.2386, 0.4894], ["O", 0.5616, 0.8185, 0.0537], ["La", 0.7412, 0.2225, 0.4109], ["O", 0.1045, 0.0693, 0.1835], ["O", 0.4612, 0.6422, 0.491], ["Hf", 0.6029, 0.2989, 0.6748], ["O", 0.7942, 0.6403, 0.7015], ["O", 0.6481, 0.0146, 0.957], ["O", 0.7521, 0.4123, 0.6742], ["O", 0.1257, 0.3807, 0.3731], ["Hf", 0.9087, 0.6908, 0.0749], ["Hf", 0.6436, 0.8378, 0.8972], ["Hf", 0.334, 0.765, 0.4857], ["O", 0.293, 0.0498, 0.6713], ["Hf", 0.5041, 0.1999, 0.2387], ["O", 0.7963, 0.7887, 0.9717], ["O", 0.5831, 0.9181, 0.5352], ["La", 0.2301, 0.9859, 0.2998], ["Hf", 0.9905, 0.1809, 0.1653], ["O", 0.9043, 0.5979, 0.404], ["O", 0.1515, 0.1032, 0.469], ["O", 0.5661, 0.356, 0.5167], ["O", 0.7577, 0.4138, 0.3496], ["O", 0.8607, 0.0966, 0.0888], ["La", 0.7233, 0.2107, 0.0051], ["La", 0.7985, 0.9649, 0.5616], ["O", 0.8708, 0.3252, 0.8908], ["Hf", 0.9782, 0.4253, 0.9941], ["O", 0.4442, 0.8914, 0.8516], ["O", 0.68, 0.2452, 0.2134], ["O", 0.841, 0.3723, 0.1091], ["O", 0.6365, 0.8132, 0.2943], ["O", 0.9789, 0.8845, 0.6206], ["O", 0.247, 0.617, 0.7434], ["La", 0.9547, 0.4538, 0.2785], ["La", 0.9747, 0.74, 0.7734], ["Hf", 0.5647, 0.9537, 0.3676], ["Hf", 0.1933, 0.7475, 0.1202], ["O", 0.5942, 0.4614, 0.0369], ["O", 0.1138, 0.4241, 0.8743], ["O", 0.3451, 0.4448, 0.0313], ["La", 0.6116, 0.7224, 0.6224], ["O", 0.0749, 0.3227, 0.1042], ["Hf", 0.5268, 0.4968, 0.4188], ["La", 0.2372, 0.2194, 0.7754], ["O", 0.0552, 0.7662, 0.0095], ["O", 0.2951, 0.8863, 0.1126], ["O", 0.9465, 0.236, 0.3201], ["O", 0.0045, 0.6215, 0.6152], ["O", 0.9068, 0.1529, 0.5306], ["O", 0.3938, 0.8023, 0.646], ["O", 0.3548, 0.4349, 0.4352], ["La", 0.7154, 0.5198, 0.8592], ["Hf", 0.6808, 0.4325, 0.1934], ["O", 0.1634, 0.8578, 0.7631], ["O", 0.6875, 0.8898, 0.7352], ["O", 0.6967, 0.1622, 0.655], ["Hf", 0.2615, 0.5161, 0.8877], ["O", 0.5859, 0.6773, 0.8395], ["O", 0.1247, 0.8061, 0.2629], ["O", 0.2034, 0.6537, 0.4519], ["O", 0.195, 0.8802, 0.4989], ["Hf", 0.1349, 0.9871, 0.628], ["La", 0.4372, 0.0057, 0.0218], ["O", 0.7366, 0.0219, 0.3623], ["O", 0.6848, 0.5822, 0.4897], ["O", 0.1832, 0.2997, 0.5917], ["O", 0.507, 0.3811, 0.2693], ["O", 0.3621, 0.1823, 0.9172], ["La", 0.4959, 0.011, 0.69], ["O", 0.2987, 0.6228, 0.189], ["Hf", 0.3085, 0.7788, 0.7973], ["O", 0.5317, 0.0253, 0.2042], ["La", 0.0227, 0.7648, 0.4399], ["O", 0.5945, 0.5818, 0.2732], ["O", 0.3307, 0.2072, 0.2783], ["O", 0.3021, 0.6823, 0.9532], ["O", 0.794, 0.5815, 0.179], ["O", 0.8993, 0.575, 0.9306], ["La", 0.9014, 0.2526, 0.7084], ["Hf", 0.0526, 0.2434, 0.4683], ["La", 0.2764, 0.4163, 0.2377], ["Hf", 0.8468, 0.5363, 0.5682], ["O", 0.8646, 0.7857, 0.2193], ["Hf", 0.7472, 0.684, 0.3308], ["O", 0.6008, 0.3268, 0.8482], ["O", 0.3983, 0.877, 0.3707], ["O", 0.5273, 0.1337, 0.4052], ["O", 0.0594, 0.1172, 0.7222], ["O", 0.5136, 0.216, 0.0657], ["Hf", 0.4534, 0.3321, 0.9512], ["O", 0.4481, 0.2153, 0.6737], ["La", 0.7405, 0.9316, 0.1504], ["O", 0.8003, 0.7887, 0.4705]]}, "run_times": ["r²SCAN and HSE06 on the channel's crystal in our DFT code (8 atoms): 120 s on 16 vCPUs (Intel Xeon).", "melt, quench and vibrations of the glass with PET-MAD, 6 runs (99 atoms): 818 to 2,254 s each on 4 vCPUs (AMD EPYC, Intel Xeon).", "r²SCAN relaxation of the glass in our DFT code, 6 runs (99 atoms): 129 to 934 s each on 16 vCPUs (AMD EPYC, Intel Xeon).", "levels of the glass in our DFT code, once with HSE06 and twice with dielectric-dependent PBE0, 6 runs (99 atoms): 466 to 1,230 s each on 16 vCPUs (AMD EPYC, Intel Xeon).", "melt and quench of the insulator on the channel with PET-MAD, 10 runs (214 atoms): 707 to 1,330 s each on 16 vCPUs (AMD EPYC, Intel Xeon).", "r²SCAN relaxation of the stack in our DFT code, 10 runs (214 atoms): 300 to 635 s each on 16 vCPUs (AMD EPYC, Intel Xeon)."]}